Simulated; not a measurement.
{"series": "Films of Ni2In3 (space group P-3m1) with diffuse faces", "what_changes": "the face and the current's direction", "about": "These values are gathered from the members' own records, and the series may have further members that aren't given here. A pair of members is compared in the methods that have both. The methods disagree on it if two put it in opposite orders, each by more than any stated margin, and it's otherwise too close to tell if one is within that margin. Signs are counted likewise. A percentage is null where the mean size is within the margin. Agreement between methods doesn't show that they're right.", "quantities": [{"quantity": "the resistivity at 10 nm and 295 K, in µΩ cm", "methods_and_checks": ["Plane-wave PAW DFT, on perfect crystals, each at its functional's own 0 K lattice. Each film or square line is a flawless single crystal at 295 K, with the bulk's bands, and with walls that are assumed to scatter every electron diffusely. Grain boundaries, liners, surface states and confinement are left out, so the narrowest widths only show that model's limit. It's solved in the relaxation-time approximation, in which each state takes the transport time of the nearest patch of the Fermi surface in the bulk's full Boltzmann solution for scattering by phonons. A mean is over 192 evenly spread orientations, as for long grains in series. This model passed its lab check on elemental metals' films. With diffuse faces the main method differed from 16 measured rises in resistivity of thin single-crystal films, of 6 elemental metals and nearly all from one laboratory, by 39% on average (12 too low), where our limit for passing is 50%, and gave about half of the one magnet's. It differed from 12 less certain values by a factor of 1.5 on average. An earlier study of this model missed a stricter limit on more films. Lines are unchecked. No compound has a firm check. The indices count a conventional cell whose a, b and c are 4.38, 4.38 and 5.29 Å."], "members": [{"member": "(0001), with the current along [11-20]", "r²SCAN": 11.9, "PBEsol": 11.6, "RPBE": 13.6, "r²SCAN with spin–orbit coupling": 11.9}, {"member": "(0001), with the current at right angles to [11-20]", "r²SCAN": 11.9, "PBEsol": 11.6, "RPBE": 13.6, "r²SCAN with spin–orbit coupling": 11.9}, {"member": "(10-10), with the current along [-12-10]", "r²SCAN": 13.7, "PBEsol": 13.6, "RPBE": 16.1, "r²SCAN with spin–orbit coupling": 13.8}, {"member": "(10-10), with the current at right angles to [-12-10]", "r²SCAN": 16.4, "PBEsol": 15.9, "RPBE": 19.6, "r²SCAN with spin–orbit coupling": 16.8}, {"member": "(11-20), with the current along [0001]", "r²SCAN": 15.8, "PBEsol": 15.4, "RPBE": 19.1, "r²SCAN with spin–orbit coupling": 16.2}, {"member": "(11-20), with the current at right angles to [0001]", "r²SCAN": 11.5, "PBEsol": 11.3, "RPBE": 13.7, "r²SCAN with spin–orbit coupling": 11.6}, {"member": "(10-11), with the current along [-12-10]", "r²SCAN": 12.9, "PBEsol": 12.8, "RPBE": 15.2, "r²SCAN with spin–orbit coupling": 13.0}, {"member": "(10-11), with the current at right angles to [-12-10]", "r²SCAN": 19.7, "PBEsol": 19.3, "RPBE": 23.2, "r²SCAN with spin–orbit coupling": 20.0}], "agreement": {"margin": 0.1, "all methods": {"on_each_member's_sign": {"agree": 8, "disagree": 0}, "on_each_pair's_order": {"agree": 25, "disagree": 0, "too_close_to_tell": 3}}, "PBEsol against r²SCAN": {"on_each_member's_sign": {"agree": 8, "disagree": 0}, "on_each_pair's_order": {"agree": 27, "disagree": 0, "too_close_to_tell": 1}, "mean_difference": -0.287, "mean_absolute_difference_as_percent_of_the_mean_size": 2.0, "mean_absolute_difference_in_changes_between_members_as_percent_of_their_mean_size": 5.3}, "RPBE against r²SCAN": {"on_each_member's_sign": {"agree": 8, "disagree": 0}, "on_each_pair's_order": {"agree": 25, "disagree": 0, "too_close_to_tell": 3}, "mean_difference": 2.54, "mean_absolute_difference_as_percent_of_the_mean_size": 17.8, "mean_absolute_difference_in_changes_between_members_as_percent_of_their_mean_size": 25.6}, "r²SCAN with spin–orbit coupling against r²SCAN": {"on_each_member's_sign": {"agree": 8, "disagree": 0}, "on_each_pair's_order": {"agree": 27, "disagree": 0, "too_close_to_tell": 1}, "mean_difference": 0.175, "mean_absolute_difference_as_percent_of_the_mean_size": 1.2, "mean_absolute_difference_in_changes_between_members_as_percent_of_their_mean_size": 5.8}}}]}